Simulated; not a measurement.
{"formula": "SrCaZn2As3", "space_group": "C2/m", "property": "band gap", "method": {"name": "HSE06, without phonons or spin–orbit coupling, but for the values that name the coupling", "program": "dft", "known_error": "In our tests on 27 semiconductors to which it gave under 1 eV, HSE06 missed the measured gap by 0.2 eV on average."}, "notes": ["HSE06's band edges were sought on its k-mesh, at points where the ground state's bands lie at or near their edges, and where its own levels pointed to a narrower gap. So a place that symmetry doesn't fix is usually taken from those bands, and is only rough.", "Coordinates of k are in the reciprocal axes of the conventional cell."], "structure": {"cell": {"a": 15.886, "b": 4.252, "c": 11.813, "beta": 126.95}, "sites": [["Sr", "4i", 0.1065, 0, 0.449], ["Ca", "4i", 0.2332, 0, 0.8364], ["Zn", "4i", 0.0883, 0, 0.1475], ["Zn", "4i", 0.4571, 0, 0.1833], ["As", "4i", 0.1177, 0, 0.9623], ["As", "4i", 0.3488, 0, 0.7087], ["As", "4i", 0.4206, 0, 0.3712]], "relaxed_in": "r²SCAN", "starting_structure": "a calculated one, made by putting other elements into a structure from the Materials Project or the Crystallography Open Database and relaxing it with the learned potential PET-OMat"}, "values": {"band_gap_eV": 0.83, "gap_type": "indirect", "valence_top_at": "near k = (0.34, 0, 0.24)", "conduction_bottom_at": "near k = (0.12, 0, 0.25)", "least_direct_gap_eV": 0.87, "least_direct_gap_at": "near k = (0.27, 0, 0.22)", "band_gap_with_spin_orbit_eV": 0.81}, "ground_state": {"method": "r²SCAN", "program": "dft", "energy_above_hull_meV_per_atom": 3, "band_gap_eV": 0.51, "magnetic_order": "none"}, "notes_on_the_results": {"notes": ["At their nearest, the two edges' k-points lie 0.10 Å⁻¹ apart.", "The gap with spin–orbit coupling is HSE06's, less the 0.02 eV that the coupling takes from the gap in r²SCAN on this structure."]}, "run_times": {"this_property": ["HSE06 single point with band energies (14 atoms, 60 k-points, bands at 6 k-points): 29 s on 16 vCPUs (AMD EPYC).", "r²SCAN+SOC single point with band energies (14 atoms, 60 k-points, with a search for the band edges over many further k-points): 29 s on 16 vCPUs (AMD EPYC).", "Together these used 15 vCPU-minutes.", "Of these, the runs added for a study of the band edges with spin–orbit coupling (methods run: r²SCAN+SOC) used 7.7 vCPU-minutes.", "A calculation may also rest on runs that weren't added for it."]}}